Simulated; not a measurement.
{"formula": "Ca4AgIn3", "space_group": "P4/mmm", "property": "orbital make-up of the electronic states", "method": {"name": "r²SCAN, with Löwdin's projections of the states", "program": "our DFT code", "known_error": "In our tests on 61 crystals, our DFT code and VASP agreed within 0.05 eV on a centre and 1 point on a share nine times in ten, but another choice of orbitals often changes a share by 10 to 60% of itself, and typically moves a centre by 0.1 eV, or by 0.3 for an early metal's d and 0.7 for a metal's p."}, "notes": ["Our DFT code projects the states on free atoms' orbitals, made orthogonal by Löwdin's method, and our own script averages over energy, so counts and shares are approximate.", "A shell's centre is the mean energy of the middle 80% of its filled states, over all its element's atoms, and its marks are the means around their 10% and 90% points. Its count includes its share of the bonds, so a formally empty shell has one too.", "Energies are from the Fermi level, and states are counted down to −12 eV, or −17 for In 5s and In 5p. A shell may have gaps between its marks, so its centre is a mean and needn't be a level. Weight in a distant band can pull a mark far out, and the centre too.", "Densities of states are of both spins, and are converged to about 5%, except beside narrow peaks and in dips. Those at the Fermi level are averaged over about 0.1 eV, so beside a steep edge they take in its tail.", "The rest of the states lies in shells that aren't named, such as most elements' outer s, or in no orbital, as between the atoms. Most metals' empty p shells aren't projected on, so their neighbours' counts and shares take in part of that weight.", "The empty d shell of Ca is projected on for the shares, and not for the counts.", "The d shell of Ca is wide enough to take in part of the neighbours' states, so its weight at the Fermi level can be too high.", "These states are calculated without spin–orbit coupling, which would split In 5p."], "values": {"filled_shells": {"Ag 4d": {"electrons_per_atom": 9.9, "centre_eV": -4.77, "lower_mark_eV": -5.0, "upper_mark_eV": -4.5}, "In 5s": {"electrons_per_atom": 1.6, "centre_eV": -5.26, "lower_mark_eV": -6.7, "upper_mark_eV": -2.3}, "In 5p": {"electrons_per_atom": 2.8, "centre_eV": -1.55, "lower_mark_eV": -4.3, "upper_mark_eV": -0.3}}, "states_at_the_fermi_level_per_eV_per_atom": 0.48, "mean_states_per_eV_per_atom_in_ranges_from_the_fermi_level": {"−1.5 to 0 eV": 0.55, "−0.3 to 0 eV": 0.54, "0 to 0.3 eV": 0.46, "0 to 1.5 eV": 0.47}, "shares_at_the_fermi_level_percent": {"In 5p": 40, "Ca 3d": 40, "In 5s": 3, "Ag 4d": 1, "the rest": 16}, "states_at_the_fermi_level_per_eV_per_atom_of_its_element": {"Ca 3d": 0.39, "Ag 4d": 0.035, "In 5s": 0.04, "In 5p": 0.52}}, "structure": {"cell": {"a": 3.76, "c": 15.553}, "sites": [["Ca", "2g", 0, 0, 0.1174], ["Ca", "2g", 0, 0, 0.3742], ["Ag", "1c", 0.5, 0.5, 0], ["In", "1d", 0.5, 0.5, 0.5], ["In", "2h", 0.5, 0.5, 0.2464]], "relaxed_in": "r²SCAN", "starting_structure": "a calculated one from the Alexandria database"}, "ground_state": {"method": "r²SCAN", "program": "our DFT code", "energy_above_hull_meV_per_atom": 16, "magnetic_order": "none"}, "notes_on_the_results": {"notes": ["Within 1.5 eV of the Fermi level the density of states, per eV and atom and averaged over about 0.1 eV, is highest (0.67) at −1.15 eV. Within 1.5 eV of the Fermi level it is lowest (0.42) at −0.80 eV."]}, "run_times": {"this_property": ["Our DFT code, r²SCAN single point with density of states, 2 runs (8 atoms, 300 k-points, 1,620-point k-mesh for the density of states): 17 to 19 s each on 16 vCPUs (AMD EPYC).", "Of these, the runs added for the analysis of the shells (methods run: r²SCAN) used 4.5 vCPU-minutes.", "Of these, the runs added for the analysis of the Fermi level (methods run: r²SCAN) used 5.1 vCPU-minutes.", "A calculation may also rest on runs that weren't added for it."]}}